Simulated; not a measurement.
{"formula": "Ag2GaAl4", "space_group": "R-3m", "property": "electric field gradients and quadrupole couplings", "method": {"name": "r²SCAN", "program": "dft", "known_error": "In our tests on 74 crystals, 83 quadrupole couplings of various elements lay typically 10% from the measured ones, and within 25% four times in five, though small ones can be far off."}, "notes": ["The gradients are for atoms at rest. Vzz is the tensor's principal value of largest size. A coupling is the size of eQVzz/h, for the isotope's tabulated quadrupole moment Q (Stone, IAEA, INDC(NDS)-0833, 2021). A site's number counts its element's sites in the structure's order."], "caution": "Some of these results are doubtful; see the notes after them.", "structure": {"cell": {"a": 2.952, "c": 45.788}, "sites": [["Ag", "6c", 0, 0, 0.4283], ["Ga", "3a", 0, 0, 0], ["Al", "6c", 0, 0, 0.1427], ["Al", "6c", 0, 0, 0.286]], "relaxed_in": "r²SCAN", "starting_structure": "a calculated one from the Alexandria database"}, "values": {"sites": {"Ag": {"Vzz_1e21_V_per_m2": -2.12, "asymmetry": 0.0}, "Ga": {"Vzz_1e21_V_per_m2": -6.48, "asymmetry": 0.0, "isotope": "69Ga", "quadrupole_coupling_size_MHz": 26.8, "highest_NQR_line_MHz": 13.4}, "Al1": {"Vzz_1e21_V_per_m2": -1.11, "asymmetry": 0.0, "Vzz_axis": "along c", "isotope": "27Al", "quadrupole_coupling_size_MHz": 3.94, "highest_NQR_line_MHz": 1.18}, "Al2": {"Vzz_1e21_V_per_m2": -0.64, "asymmetry": 0.0, "Vzz_axis": "along c", "isotope": "27Al", "quadrupole_coupling_size_MHz": 2.28, "highest_NQR_line_MHz": 0.684}}}, "ground_state": {"method": "r²SCAN", "program": "dft", "energy_above_hull_meV_per_atom": 31, "magnetic_order": "none"}, "notes_on_the_results": {"notes": ["By Löwdin's projections, Al1's p orbital along the axis of Vzz holds 0.84 electrons, and the two across it 0.70 each on average; Al2's p orbital along the axis of Vzz holds 0.80 electrons, and the two across it 0.69 each on average. These counts move charge from anions to cations, so they compare only between sites with like neighbours, and to about 0.03 electron. In our tests an imbalance of under 0.2 electron followed the gradient poorly.", "At Ag and Ga, a coarser mesh of k-points may change the gradient by up to a quarter, or by 0.04 × 10²¹ V/m² where it is small."]}, "run_times": {"this_property": ["r²SCAN single point with electric field gradients (7 atoms, 4,096 k-points): 10 s on 16 vCPUs (AMD EPYC).", "r²SCAN single point with electric field gradients (7 atoms, 1,936 k-points): 21 s on 4 vCPUs (AMD EPYC).", "r²SCAN single point (7 atoms, 968 k-points): 17 s on 4 vCPUs (AMD EPYC).", "Together these used 5.2 vCPU-minutes."]}}